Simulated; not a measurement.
{"film": "amorphous SrTiO₃", "guest": "Ba", "charge": "+2", "method": "Plane-wave PAW DFT in our DFT code, at Γ, in fixed periodic cells with one added atom of the guest. Many starts were proposed by a learned potential, and r²SCAN found every structure here, with a cutoff of 330 eV, coarse grids and a held total spin. Energies are single points at those structures, with a free spin and the program's search for lower electronic states, in r²SCAN, r²SCAN+rVV10 and PBEsol at 570 eV, and in HSE06 and DD-PBE0 at 510 eV. (The cutoffs are smooth, and the program's warnings quote their upper ends, 10% higher.) Another method may prefer another site, spin or path than r²SCAN's. DD-PBE0 is PBE0 with 1/ε∞ of exact exchange, here 0.26. A full shell with a wide gap was tested for a magnetic state only in r²SCAN. There is no spin–orbit coupling, and no thermal or zero-point term. A cell's highest filled and lowest empty Kohn–Sham levels are given where they lie at the guest, shifted for its images, which can put them outside the gap.", "cells": "The film is modelled by 6 periodic cells, with no surface, which were chosen from 8 for a low energy and a wide gap. First the learned potential PET-MAD-S 1.6 quenched them from the melt at a median rate of about 60 K/ps, with springs to keep hot anions from pairing. r²SCAN, in an earlier build of our DFT code, then aged each by keeping whichever of over 100 local disturbances lowered it, and r²SCAN+rVV10 relaxed it to zero stress. This record uses 2 of them.", "check_against_measurements": "This film and charge haven't been checked. In the method's main check, which it missed, singly charged ions' barriers in SiO₂ and As₂Se₃ were about a quarter too low. Six looser comparisons were from 56% too low to 31% too high, and four disputed or doubtful measurements were missed by factors of 2 to 9.", "known_errors": "Cells' barriers scatter by a median 21% of their mean. A missed chain leaves a barrier too high, and a missed site too low. Searched twice as hard from another seed, 11 barriers under 2.8 eV moved by a mean of 7% (37% at worst). Higher ones are usually too high: 11 moved by a mean of 12% (39% at worst), mostly downwards. The RPA, at r²SCAN's structures, differed from 113 full shells' barriers by a mean of 4%, and VASP's r²SCAN from 14 barriers by 1%. In cells four times as large, 9 barriers at charge +1 moved by a mean of 1.4%, and 3 other saddles weren't found again. Real films have rarer and deeper traps, and other defects, than a few small cells do.", "film_alone": {"atoms_in_a_cell": {"O": 63, "Sr": 21, "Ti": 21}, "density_g_per_cm3": 4.22, "r²SCAN_permittivity_at_Γ_as_a_median_of_three_cells": {"static": 15.32, "optical": 3.8}, "gap_at_Γ_eV": {"r²SCAN": 3.57, "r²SCAN+rVV10": 3.56, "PBEsol": 3.17, "HSE06": 4.8, "DD-PBE0": 5.67}}, "definitions": "A cell's barrier is the highest top on the lowest chain of hops found that takes the guest from its lowest site to a site at least 10 Å away, and counts from the lowest site. The search, in r²SCAN, pulled the guest from the low sites in many directions, ran elastic bands between some of them, converged the saddles that mattered, and relaxed to both sides of each. The other methods were run only at the first site and r²SCAN's one or two highest tops, so they can miss their own highest. It's that atom's own barrier, with no field and no other defect. The charge is the whole cell's, and the barrier has no correction for its images. The film's strain energy is that of its atoms as they stand, with the guest taken away, over the untouched film. Its lasting change compares the last site with the first, each emptied and relaxed. Two of the film's atoms count as bonded up to 0.33 Å over their covalent radii's sum, unless both are Si, Ge, B or P and they share two or more N, O or C neighbours. A bond is listed as broken or made only if their distance also changes by over 0.5 Å, and a metal's contacts with metals, Si or Ge aren't listed.", "this_charge's_mean_energy_over_the_stablest_at_mid-gap_eV": {"r²SCAN": 0.0, "HSE06": 0.0}, "mean_barrier_eV": {"r²SCAN": 3.7, "r²SCAN+rVV10": 3.71, "PBEsol": 3.3, "HSE06": 3.6, "DD-PBE0": 3.61}, "methods_spread_percent_of_r²SCAN's": 11, "methods_agree_on_the_cells'_order": true, "rates": {"about": "log₁₀ of the rate a second of such a move, from each method's mean barrier, with an assumed prefactor of 10¹³ a second, no field, and the film and the charge unchanged. An error of 0.2 eV is 1.5 powers of ten at 400 °C.", "100 °C": {"r²SCAN": -37.0, "r²SCAN+rVV10": -37.1, "PBEsol": -31.6, "HSE06": -35.6, "DD-PBE0": -35.8, "r²SCAN's_slowest_and_fastest_cells": [-40.3, -33.7]}, "400 °C": {"r²SCAN": -14.7, "r²SCAN+rVV10": -14.8, "PBEsol": -11.7, "HSE06": -14.0, "DD-PBE0": -14.0, "r²SCAN's_slowest_and_fastest_cells": [-16.5, -12.9]}}, "by_cell": {"cell 1": {"search": "7 paths that a learned potential proposed, 250 pulls and 3 bands met 150 sites and 50 converged saddles, in 17,981 force calls, of which the last 4,879 gained little or nothing.", "barrier_eV": {"r²SCAN": 3.94, "r²SCAN+rVV10": 3.92, "PBEsol": 3.61, "HSE06": 4.04, "DD-PBE0": 4.06}, "r²SCAN": {"lowest_site": {"film's_bonds_changed": {"broken": {"Sr–O": 22}, "made": {"Sr–O": 20}}, "neighbours_Å": "O 2.52, O 2.56, O 2.79, O 2.80, O 2.94, O 2.94, O 3.17", "guest's_Bader_charge_e": 1.63, "cell's_moment_μB": 0, "film's_strain_energy_eV": 3.37, "atoms_within_3.6_Å_of_the_guest_xyz": "O -0.37 -2.15 1.25; O 1.79 -0.26 -1.81; O -1.19 1.76 -1.81; O -0.18 2.73 0.59; O -2.57 -0.51 1.33; O 2.77 0.83 0.50; O -1.96 -1.88 -1.64; Ti 3.29 0.65 -1.20"}, "highest_top": {"distance_from_the_lowest_site_Å": 5.2, "film's_bonds_changed_since_then": {"broken": {"Sr–O": 31, "Ti–O": 1}, "made": {"Ti–O": 5, "Sr–O": 27}}, "neighbours_Å": "O 2.40, O 2.54, O 2.62, O 2.67, O 3.04, O 3.30, O 3.34, Sr 3.88", "guest's_Bader_charge_e": 1.54, "cell's_moment_μB": 0, "film's_strain_energy_eV": 5.24, "atoms_within_3.6_Å_of_the_guest_xyz": "O 1.39 -1.49 -1.25; O 0.12 0.71 2.43; O -2.23 -1.21 -0.63; O 2.17 -0.74 1.37; O -2.51 1.31 1.11; Ti 2.20 1.18 1.98; Ti -3.27 0.19 -0.21; O 1.55 2.67 1.18; O -2.07 -1.16 2.34; Ti 2.91 -1.76 -0.20; Sr -0.75 3.11 1.35; Ti -1.91 0.49 2.88; O 3.37 1.24 0.25"}, "hops": [{"top_eV": 3.27, "neighbours_at_the_top_Å": "O 2.45, O 2.53, O 2.60, O 2.66, O 2.81, O 3.04, Sr 3.04, Sr 3.08, O 3.09, O 3.32", "next_site_eV": 0.26, "neighbours_there_Å": "O 2.66, O 2.68, O 2.68, O 2.71, O 2.77, O 2.97, O 3.17, O 3.25", "guest_moves_Å": 5.0, "film's_largest_move_Å": 4.4, "lesser_sites_passed": 3}, {"top_eV": 3.16, "top_is": "the highest point of a pull or a band, as no saddle converged", "neighbours_at_the_top_Å": "O 2.36, O 2.40, O 2.58, O 2.96, O 3.14", "next_site_eV": 0.15, "neighbours_there_Å": "O 2.52, O 2.58, O 2.61, O 2.65, O 2.83, O 3.06, O 3.13, Sr 3.47", "guest_moves_Å": 4.8, "film's_largest_move_Å": 2.9, "lesser_sites_passed": 1}, {"top_eV": 3.47, "neighbours_at_the_top_Å": "O 2.39, O 2.41, O 2.63, O 2.64, O 2.69, O 2.93, Ti 2.95, O 2.95", "next_site_eV": 0.48, "neighbours_there_Å": "O 2.47, O 2.48, O 2.83, O 2.85, O 2.93, O 2.97, O 3.05, O 3.07, O 3.12", "guest_moves_Å": 4.2, "film's_largest_move_Å": 4.2, "lesser_sites_passed": 15}, {"top_eV": 3.94, "neighbours_at_the_top_Å": "O 2.40, O 2.54, O 2.62, O 2.67, O 3.04, O 3.30, O 3.34, Sr 3.88", "next_site_eV": 0.45, "neighbours_there_Å": "O 2.55, O 2.65, O 2.74, O 2.75, O 2.84, O 2.88, O 2.93, O 3.04", "guest_moves_Å": 10.4, "film's_largest_move_Å": 4.0, "lesser_sites_passed": 15}, {"top_eV": 3.89, "neighbours_at_the_top_Å": "O 2.33, O 2.49, O 2.50, O 2.97, Sr 3.09, Sr 3.23, Sr 4.09", "next_site_eV": 0.17, "neighbours_there_Å": "O 2.54, O 2.57, O 2.69, O 2.73, O 2.74, O 2.77, Sr 3.30", "guest_moves_Å": 9.0, "film's_largest_move_Å": 3.9, "lesser_sites_passed": 7}, {"top_eV": 2.38, "neighbours_at_the_top_Å": "O 2.48, O 2.67, O 2.69, O 2.72, O 2.75, O 3.07, O 3.31, Sr 3.53", "next_site_eV": 1.54, "neighbours_there_Å": "O 2.52, O 2.61, O 2.65, O 2.76, O 2.82, O 2.90, O 3.21, O 3.25", "guest_moves_Å": 3.8, "film's_largest_move_Å": 2.1, "lesser_sites_passed": 1}], "film's_bonds_changed_at_the_end": {"broken": {"Sr–O": 28, "Ti–O": 1}, "made": {"Sr–O": 25, "Ti–O": 2}}, "lasting_change_in_the_film_eV": -1.43}}, "cell 2": {"search": "4 paths that a learned potential proposed, 150 pulls and 7 bands met 76 sites and 15 converged saddles, in 8,224 force calls, of which the last 4,718 gained little or nothing.", "barrier_eV": {"r²SCAN": 3.46, "r²SCAN+rVV10": 3.49, "PBEsol": 2.98, "HSE06": 3.16, "DD-PBE0": 3.17}, "r²SCAN": {"lowest_site": {"film's_bonds_changed": {"broken": {"Ti–O": 1, "Sr–O": 4}, "made": {"Sr–O": 7}}, "neighbours_Å": "O 2.52, O 2.64, O 2.71, O 2.76, O 2.84, O 2.95, O 3.16, O 3.17, O 3.32", "guest's_Bader_charge_e": 1.59, "cell's_moment_μB": 0, "film's_strain_energy_eV": 2.89, "atoms_within_3.6_Å_of_the_guest_xyz": "O -0.47 -1.74 1.76; O -1.62 0.40 -2.04; O 0.86 -1.51 -2.08; O -0.44 2.23 1.57; O 2.20 1.20 1.34; O -2.70 1.01 0.63; O 1.56 1.12 -2.51; O -2.64 -1.75 -0.01; O 3.16 -0.56 -0.86; Ti -3.04 -0.57 -1.50; Ti 1.16 2.01 2.56; Ti 2.39 -0.43 -2.57"}, "highest_top": {"distance_from_the_lowest_site_Å": 6.2, "film's_bonds_changed_since_then": {"broken": {"Ti–O": 3, "Sr–O": 17}, "made": {"Sr–O": 11}}, "neighbours_Å": "O 2.38, O 2.41, O 2.60, O 2.88, O 2.92, O 2.98, O 3.09, O 3.13, Sr 3.44", "guest's_Bader_charge_e": 1.55, "cell's_moment_μB": 0, "film's_strain_energy_eV": 4.89, "atoms_within_3.6_Å_of_the_guest_xyz": "O -0.88 0.00 -2.22; O 1.57 -0.90 1.59; O -0.97 0.74 2.29; O -2.20 1.86 -0.02; O 0.15 2.83 0.73; O -0.91 -2.28 1.68; O 0.83 -2.95 -0.41; Ti -0.58 -1.05 2.86; O -2.97 -0.90 -0.40; Ti -1.45 2.48 1.49; Ti 1.89 -2.56 0.98; Ti -2.73 -0.23 -2.00; Sr -0.51 3.02 -1.59"}, "hops": [{"top_eV": 1.96, "neighbours_at_the_top_Å": "O 2.46, O 2.46, O 2.75, O 2.88, O 3.06, O 3.06, O 3.35, Sr 3.36", "next_site_eV": 1.81, "neighbours_there_Å": "O 2.48, O 2.54, O 2.77, O 2.86, O 2.90, O 2.93, O 3.13, Sr 3.51", "guest_moves_Å": 2.1, "film's_largest_move_Å": 1.8}, {"top_eV": 2.15, "neighbours_at_the_top_Å": "O 2.52, O 2.58, O 2.71, O 2.73, O 2.77, O 2.80, O 2.81, Sr 3.31", "next_site_eV": 0.21, "neighbours_there_Å": "O 2.57, O 2.58, O 2.60, O 2.62, O 2.79, O 3.05", "guest_moves_Å": 2.8, "film's_largest_move_Å": 2.6, "lesser_sites_passed": 1}, {"top_eV": 3.46, "neighbours_at_the_top_Å": "O 2.38, O 2.41, O 2.60, O 2.88, O 2.92, O 2.98, O 3.09, O 3.13, Sr 3.44", "next_site_eV": 2.01, "neighbours_there_Å": "O 2.51, O 2.58, O 2.62, O 2.64, O 2.66, O 2.85, O 2.87, O 3.03, O 3.19, Sr 3.28", "guest_moves_Å": 3.9, "film's_largest_move_Å": 2.9, "lesser_sites_passed": 1}, {"top_eV": 3.19, "neighbours_at_the_top_Å": "O 2.43, O 2.51, O 2.58, O 2.60, O 2.70, O 2.88, O 2.95, Sr 3.33", "next_site_eV": 2.15, "neighbours_there_Å": "O 2.48, O 2.52, O 2.62, O 2.63, O 2.68, Sr 3.21, O 3.25", "guest_moves_Å": 1.8, "film's_largest_move_Å": 2.3}, {"top_eV": 3.21, "neighbours_at_the_top_Å": "O 2.37, O 2.55, O 2.68, O 2.71, O 2.73, O 2.94, O 3.11, Sr 3.21", "next_site_eV": 2.4, "neighbours_there_Å": "O 2.38, O 2.56, O 2.59, O 2.64, O 2.72, O 2.75, O 2.83, Sr 3.15, Sr 3.31", "guest_moves_Å": 1.5, "film's_largest_move_Å": 1.6}, {"top_eV": 2.96, "neighbours_at_the_top_Å": "O 2.40, O 2.53, O 2.58, O 2.59, O 2.65, O 2.80", "next_site_eV": 0.45, "neighbours_there_Å": "O 2.61, O 2.62, O 2.67, O 2.68, O 2.69, O 2.75, O 2.81, O 3.06, O 3.24", "guest_moves_Å": 2.2, "film's_largest_move_Å": 2.9}], "film's_bonds_changed_at_the_end": {"broken": {"Sr–O": 15}, "made": {"Sr–O": 16}}, "lasting_change_in_the_film_eV": 0.2}}}, "run_times": ["further relaxations at one charge, in r²SCAN at the searches' cutoff, in our DFT code, 2 runs (106 atoms): 54 to 70 s each on one H100.", "a stretch of the search for hops, in r²SCAN at the searches' cutoff, in our DFT code, 4 runs (106 atoms): 297 to 1,294 s each on one H100.", "searches for saddles and their ends with a learned potential, and not DFT, 4 runs (106 atoms): 521 to 609 s each on one shared H100.", "saddles from proposed paths, in r²SCAN at the searches' cutoff, in our DFT code, 2 runs (106 atoms): 74 to 147 s each on one H100.", "single points in r²SCAN, with the search for lower states, in our DFT code, 8 runs (105 to 106 atoms): 181 to 727 s each on 8 vCPUs (AMD EPYC 9755).", "single points in r²SCAN, then r²SCAN+rVV10, then PBEsol, with the search for lower states, in our DFT code, 5 runs (106 atoms): 161 to 187 s each on 8 vCPUs (AMD EPYC 9755).", "single points in HSE06, then DD-PBE0, with the search for lower states, in our DFT code, 5 runs (106 atoms): 16 to 22 s each on one H100.", "relaxations of the film with the guest taken out, in r²SCAN at the searches' cutoff, in our DFT code, 2 runs (105 atoms): 293 to 511 s each on 4 vCPUs (AMD EPYC 9755)."]}